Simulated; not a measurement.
{"property": "core-level binding energies and their shifts (XPS)", "surface": "bare In₀.₅Ga₀.₅As(110)", "species": "MoO2Cl2 (dichlorodioxomolybdenum), adsorbed whole. Its Mo is bonded to 1 As of the surface; 1 of its O is bonded to 1 Ga of the surface; 1 of its Cl is bonded to 1 In of the surface.", "structure_from": "r²SCAN+rVV10 in our DFT code relaxed it, after a search with a learned potential. It's the lowest structure found in which the adsorbate stays whole, and its reactions, which may lead lower, weren't searched for. In that functional it lies at -1.54 eV from the clean slab and the free adsorbate.", "series": ["Core levels after adsorption of compounds of Mo on bare In₀.₅Ga₀.₅As(110), changing the ligands", "Core levels after adsorption of MoO2Cl2 on the bare (110) faces of zinc-blende semiconductors, changing the compound"], "slab": "The slab was cut from the bulk crystal, with 5 atomic layers and a bare, relaxed back. The lowest 2 are held. Here its cell has 30 As, 15 In, 15 Ga, Mo, 2 O and 2 Cl in all, on 1.46 nm², which makes 0.69 of the added species per nm². The alloy is modelled as ordered, with alternate cube planes of In and Ga, so that the two alternate along the face's chains.", "definition": "A binding energy is the energy that takes one electron out of that atom's core shell, with the other electrons relaxed and the nuclei held, as in the main line of an X-ray photoelectron spectrum (XPS). It counts from the clean face's vacuum level, with the substrate's own lines held where they are on the clean face, as spectra are aligned in practice. A measured spectrum counts from the sample's Fermi level, and so lies several eV lower, so it's the distances between the lines here, the substrate's included, that compare with one. A shift is this line less the other, so that a positive one is a higher binding energy. Its initial-state part is the change in the depth of the shell's Kohn–Sham level without a hole, and its final-state part is the rest, which is negative where the hole is better screened. Satellites, multiplets and vibrations are left out.", "method": "Plane-wave PAW DFT in VASP 6.6.1, in r²SCAN, HSE06 and PBEsol, all on that one structure, with a cutoff of 450 eV, real-space projectors, Gaussian smearing of 0.05 eV, a shifted 2×2 mesh, and the Coulomb kernel cut off across the vacuum. The PAW files are As_GW, In_d, Ga_d, Mo_sv, O and Cl_GW. Each energy is the difference of two self-consistent total energies, with and without the hole (ΔSCF). The hole is spherical and has no spin, and the rest of the core is frozen. The runs have no spin. The electron leaves the slab. Our own classical correction turns the thin slab, with a hole in every cell, into a thick solid with one hole. It treats the hole as a charge in a layered dielectric (after Komsa and Pasquarello, Phys. Rev. Lett. 110, 095505, 2013), whose permittivity is the slab's own answer to a field in r²SCAN. With a hole the bands' fillings are held, with few or no empty bands, so VASP's warnings of too few bands and of their order are expected. The energy is minimised until a step gains under 3 meV, or for at most 16 steps (twice, if those still gain over 30), in PBEsol from the ground state's orbitals, and then in each other functional from the last one's. That aims at the state which grows out of the ground state, though where the hole pulls an empty level down, electrons can drift into it. HSE06 took one point of that mesh, plus r²SCAN's change from there to the whole mesh. Charges are Bader's, from critic2, and count the hole's own. They're only a rough guide to a shift, since a hole makes its atom's basin swell, and the border between two atoms of one element moves easily. So a species' gain of Bader electrons overstates what the hole draws from the slab, most of all where its atom is bonded to the surface. A bond here is a distance within about 0.4 Å of the sum of two covalent radii.", "scale": "", "known_errors": "Our lab check was on bare and ended faces of Si, Ge, diamond and SiC, small organic molecules on Si and Ge, and bare III–V faces. r²SCAN missed 31 measured shifts between two lines of one element in one sample by 0.12 eV on average, or 25% of their mean size (HSE06 by 0.12 eV and PBEsol by 0.14 eV), and by 0.6 at most, and had the right sign in 24 of the 25 of 0.2 eV or more. It missed 6 distances between lines of unlike elements by 0.17 eV on average, or 0.06% (HSE06 by 0.16 eV and PBEsol by 0.24 eV), and by 0.3 at most. In a change of those from one species or surface to another it missed by 0.23 eV, or 25% of the changes' mean size. That met our own marks. It had no case like this one, with such a species on this sort of substrate, so these values' errors may be larger. A transition metal's own line in a compound is less sure: r²SCAN missed 6 measured shifts of Ti, Cr, Fe and Co between gases by 0.45 eV on average, or 18% (HSE06 by 0.30 eV). The scale of Mo, As, In and Ga is set in a metallic crystal, and carries over to other materials less well. On such scales r²SCAN's binding energies of gases were off from measurements by -0.1 to +0.1 eV for Sn, -1.2 to -0.3 eV for Ti, -1.1 to -0.3 eV for Cr, +0.3 to +0.4 eV for Fe and +0.2 to +0.9 eV for Co (at most 0.3%), and no other element was tested. A distance between such a line and another element's has that error too, and shifts between like compounds should be surer. On the molecules by which we chose the PAW files, r²SCAN's shifts differed on average from those of all-electron PySCF, whose whole core relaxes, by 0.17 eV for Mo (3%; 4 molecules; 0.04 eV in the final-state part alone), 0.09 eV for Cl (3%; 7 molecules; 0.03 eV in the final-state part alone), 0.03 eV for O (2%; 8 molecules; 0.05 eV in the final-state part alone), 0.07 eV for As (3%; 3 molecules; 0.03 eV in the final-state part alone), 0.04 eV for In (2%; 3 molecules; 0.08 eV in the final-state part alone) and 0.04 eV for Ga (2%; 4 molecules; 0.29 eV in the final-state part alone). In tests on a few insulators and semiconductors, a line moved by 0.03 eV on average and 0.16 at most with the holes twice as far apart, at the same coverage (21 holes, in PBEsol); by 0.03 eV on average and 0.10 at most with a thicker slab (9 holes, in PBEsol); by 0.01 eV on average and 0.08 at most with a finer k-mesh (15 holes, in PBEsol); by 0.03 eV on average and 0.13 at most with a cutoff of 600 eV and exact projectors (9 holes, in r²SCAN). Between our thin slabs of one compound, the distance of the substrate's own lines from each other varies by up to about 0.4 eV (0.7 in SrTiO₃). No shift of a surface species from a free molecule was checked against measurements, and such a one also has the error of the face's vacuum level. The lines are for this coverage, and include the field of the species in the other cells. In three PBEsol tests outside metals, a quarter of the coverage moved a line by 0.14 to 0.37 eV, or 14 to 27% of the species' change to the vacuum level. A line also depends on its structure: bonds 0.02 Å shorter moved one molecule's Hf 4f by 0.22 eV.", "substrate": {"about": "Its own lines are of a hole on one atom near the clean slab's middle, which is only 4 Å under its outermost atoms, moved by their initial-state shifts to the mean of that element's atoms there.", "binding_energy_eV": {"In 3d5/2": {"r²SCAN": 449.01, "HSE06": 448.97, "PBEsol": 448.91}, "Ga 2p3/2": {"r²SCAN": 1121.79, "HSE06": 1121.81, "PBEsol": 1121.62}, "As 3d5/2": {"r²SCAN": 45.48, "HSE06": 45.52, "PBEsol": 45.56}}, "electronic_permittivity_in_the_slab's_middle_in_r²SCAN": 11.7, "change_of_the_vacuum_level_from_the_clean_face's_in_r²SCAN_eV": 0.33}, "lines": [{"line": "Mo 3d5/2", "atom": "Mo1", "which_is": "Mo in MoO2Cl2, bonded to 2 O and 2 Cl, and to As of the surface", "atoms_like_it_with_itself": 1, "bond_lengths_ang": {"O": [1.67, 1.74], "Cl": [2.29, 2.48], "surface As": [2.72]}, "height_over_the_clean_face's_outermost_heavy_atom_ang": 1.6, "doubt": "Its energy was slow to settle, probably as electrons drifted into a level that the hole pulls down. So every functional's value may include some or all of that transfer, and a measured line may be split, or lie higher. The functionals differ by over 1 eV, which is far more than usual.", "binding_energy_eV": {"r²SCAN": 235.98, "HSE06": 236.62, "PBEsol": 235.53}, "shifts": [{"from": "free MoO2Cl2's Mo bonded to 2 O and 2 Cl", "eV": {"r²SCAN": -3.64, "HSE06": -3.65, "PBEsol": -3.62}, "initial-state_part_in_r²SCAN_eV": -0.35, "final-state_part_in_r²SCAN_eV": -3.29}], "in_r²SCAN": {"bader_charge_without_and_with_the_hole_e": [2.28, 1.87], "species'_gain_of_bader_electrons_with_the_hole": 0.84, "correction_for_the_hole's_images_already_included_eV": 2.0}}, {"line": "Cl 2p3/2", "atom": "Cl2", "which_is": "Cl in MoO2Cl2, bonded to Mo, and to In of the surface", "atoms_like_it_with_itself": 1, "bond_lengths_ang": {"Mo": [2.48], "surface In": [2.77]}, "height_over_the_clean_face's_outermost_heavy_atom_ang": 1.1, "binding_energy_eV": {"r²SCAN": 203.67, "HSE06": 203.7, "PBEsol": 203.63}, "shifts": [{"from": "free MoO2Cl2's Cl bonded to Mo", "eV": {"r²SCAN": -2.88, "HSE06": -2.89, "PBEsol": -2.94}, "initial-state_part_in_r²SCAN_eV": -0.77, "final-state_part_in_r²SCAN_eV": -2.11}], "in_r²SCAN": {"bader_charge_without_and_with_the_hole_e": [-0.63, -0.01], "species'_gain_of_bader_electrons_with_the_hole": 0.33, "correction_for_the_hole's_images_already_included_eV": 2.17}}, {"line": "O 1s", "atom": "O3", "which_is": "O in MoO2Cl2, bonded to Mo, and to Ga of the surface", "atoms_like_it_with_itself": 1, "bond_lengths_ang": {"Mo": [1.74], "surface Ga": [2.06]}, "height_over_the_clean_face's_outermost_heavy_atom_ang": 0.7, "doubt": "Its energy was slow to settle, probably as electrons drifted into a level that the hole pulls down. So every functional's value may include some or all of that transfer, and a measured line may be split, or lie higher. ", "binding_energy_eV": {"r²SCAN": 535.89, "HSE06": 535.95, "PBEsol": 535.93}, "shifts": [{"from": "free MoO2Cl2's O bonded to Mo", "eV": {"r²SCAN": -2.51, "HSE06": -2.5, "PBEsol": -2.53}, "initial-state_part_in_r²SCAN_eV": -0.05, "final-state_part_in_r²SCAN_eV": -2.46}], "in_r²SCAN": {"bader_charge_without_and_with_the_hole_e": [-0.96, -0.67], "species'_gain_of_bader_electrons_with_the_hole": 0.55, "correction_for_the_hole's_images_already_included_eV": 2.09}}, {"line": "Cl 2p3/2", "atom": "Cl4", "which_is": "Cl in MoO2Cl2, bonded to Mo", "atoms_like_it_with_itself": 1, "bond_lengths_ang": {"Mo": [2.29]}, "height_over_the_clean_face's_outermost_heavy_atom_ang": 3.4, "doubt": "Its energy was slow to settle, probably as electrons drifted into a level that the hole pulls down. So every functional's value may include some or all of that transfer, and a measured line may be split, or lie higher. ", "binding_energy_eV": {"r²SCAN": 203.49, "HSE06": 203.54, "PBEsol": 203.48}, "shifts": [{"from": "free MoO2Cl2's Cl bonded to Mo", "eV": {"r²SCAN": -3.06, "HSE06": -3.05, "PBEsol": -3.09}, "initial-state_part_in_r²SCAN_eV": -0.99, "final-state_part_in_r²SCAN_eV": -2.07}], "in_r²SCAN": {"bader_charge_without_and_with_the_hole_e": [-0.47, 0.1], "species'_gain_of_bader_electrons_with_the_hole": 0.5, "correction_for_the_hole's_images_already_included_eV": 2.4}}, {"line": "O 1s", "atom": "O5", "which_is": "O in MoO2Cl2, bonded to Mo", "atoms_like_it_with_itself": 1, "bond_lengths_ang": {"Mo": [1.67]}, "height_over_the_clean_face's_outermost_heavy_atom_ang": 2.3, "doubt": "Its energy was slow to settle, probably as electrons drifted into a level that the hole pulls down. So every functional's value may include some or all of that transfer, and a measured line may be split, or lie higher. ", "binding_energy_eV": {"r²SCAN": 535.65, "HSE06": 535.77, "PBEsol": 535.71}, "shifts": [{"from": "free MoO2Cl2's O bonded to Mo", "eV": {"r²SCAN": -2.74, "HSE06": -2.67, "PBEsol": -2.75}, "initial-state_part_in_r²SCAN_eV": -0.22, "final-state_part_in_r²SCAN_eV": -2.52}], "in_r²SCAN": {"bader_charge_without_and_with_the_hole_e": [-0.75, -0.53], "species'_gain_of_bader_electrons_with_the_hole": 0.59, "correction_for_the_hole's_images_already_included_eV": 2.11}}, {"line": "As 3d5/2", "atom": "As6", "which_is": "surface As bonded to 2 Ga and In, and to Mo of the species", "atoms_like_it_with_itself": 1, "bond_lengths_ang": {"Ga": [2.48, 2.51], "In": [2.65], "species Mo": [2.72]}, "height_over_the_clean_face's_outermost_heavy_atom_ang": -0.4, "binding_energy_eV": {"r²SCAN": 45.87, "HSE06": 46.0, "PBEsol": 45.92}, "shifts": [{"from": "the substrate's own line", "eV": {"r²SCAN": 0.4, "HSE06": 0.47, "PBEsol": 0.36}, "initial-state_part_in_r²SCAN_eV": 0.36, "final-state_part_in_r²SCAN_eV": 0.04}], "in_r²SCAN": {"bader_charge_without_and_with_the_hole_e": [-0.69, -0.76], "correction_for_the_hole's_images_already_included_eV": 2.05}}, {"line": "In 3d5/2", "atom": "In7", "which_is": "surface In bonded to 3 As, and to Cl of the species", "atoms_like_it_with_itself": 1, "bond_lengths_ang": {"As": [2.6, 2.61, 2.63], "species Cl": [2.77]}, "height_over_the_clean_face's_outermost_heavy_atom_ang": -0.5, "binding_energy_eV": {"r²SCAN": 449.21, "HSE06": 449.2, "PBEsol": 449.07}, "shifts": [{"from": "the substrate's own line", "eV": {"r²SCAN": 0.2, "HSE06": 0.22, "PBEsol": 0.16}, "initial-state_part_in_r²SCAN_eV": -0.02, "final-state_part_in_r²SCAN_eV": 0.22}], "in_r²SCAN": {"bader_charge_without_and_with_the_hole_e": [0.83, 0.93], "correction_for_the_hole's_images_already_included_eV": 2.01}}, {"line": "Ga 2p3/2", "atom": "Ga8", "which_is": "surface Ga bonded to 3 As, and to O of the species", "atoms_like_it_with_itself": 1, "bond_lengths_ang": {"As": [2.45, 2.46, 2.46], "species O": [2.06]}, "height_over_the_clean_face's_outermost_heavy_atom_ang": -0.6, "binding_energy_eV": {"r²SCAN": 1121.77, "HSE06": 1121.8, "PBEsol": 1121.6}, "shifts": [{"from": "the substrate's own line", "eV": {"r²SCAN": -0.02, "HSE06": -0.01, "PBEsol": -0.02}, "initial-state_part_in_r²SCAN_eV": -0.33, "final-state_part_in_r²SCAN_eV": 0.31}], "in_r²SCAN": {"bader_charge_without_and_with_the_hole_e": [0.86, 0.84], "correction_for_the_hole's_images_already_included_eV": 2.01}}], "agreement_of_the_functionals": {"shifts_whose_sign_they_agree_on": 7, "shifts_whose_sign_they_disagree_on": 0, "other_shifts_within_0.1_eV_of_zero_in_one_or_more": 1, "their_mean_span": "0.06 eV, or 3% of the shifts' mean size"}, "clean_face's_top_atoms'_binding_energies_in_r²SCAN_eV": ["As bonded to Ga and 2 In, 0.0 Å deep: 45.30", "In bonded to 3 As, 0.7 Å deep: 449.34", "Ga bonded to 3 As, 0.8 Å deep: 1121.99", "As bonded to 2 Ga and In, 0.2 Å deep: 45.30"], "structure": {"about": "In Å, with z along the outward normal. The atoms with lines are numbered, and the rest of the species and the slab's nearest atoms follow.", "cell_ang": [[10.16, 0.0, 0.0], [-0.061, 14.347, 0.0], [0.0, 0.0, 23.0]], "atoms": ["Mo1 0.00 0.00 0.00", "Cl2 2.18 -1.05 -0.51", "O3 -0.32 1.45 -0.90", "Cl4 1.16 0.75 1.82", "O5 -1.41 -0.54 0.74", "As6 -0.64 -1.74 -1.99", "In7 3.63 0.67 -2.13", "Ga8 0.33 2.89 -2.22", "As -0.65 1.55 -4.02", "As 2.73 3.07 -1.74", "As -0.58 5.08 -1.54", "Ga -3.08 -1.61 -2.37", "Ga 0.24 -0.72 -4.11", "As 2.68 -0.73 -4.12", "As 6.18 0.42 -1.53", "In 0.53 -4.11 -2.27"]}, "run_times": ["the ground state of a slab in VASP, in PBEsol and then r²SCAN, with its answer to a field (65 atoms): 1,227 s on 16 vCPUs (AMD EPYC).", "the ground state of a slab in VASP, in PBEsol and then r²SCAN and then HSE06 (65 atoms): 1,647 s on 16 vCPUs (AMD EPYC).", "a core hole of a slab in VASP, in PBEsol and then r²SCAN, 8 runs (65 atoms): 445 to 961 s each on 16 vCPUs (AMD EPYC, Intel Xeon).", "a core hole of a slab in VASP, in PBEsol and then r²SCAN and then HSE06, 8 runs (65 atoms): 1,011 to 1,813 s each on 16 vCPUs (AMD EPYC).", "a core hole of a slab in VASP, in r²SCAN (65 atoms): 832 s on 16 vCPUs (AMD EPYC).", "a core hole of a slab in VASP, in r²SCAN and then HSE06 (65 atoms): 1,826 s on 16 vCPUs (AMD EPYC)."]}